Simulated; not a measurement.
{"title": "Hydrogen abstraction by a radical, on β-Si₃N₄(0001) with 6.0 NH₂ and 6.0 NH per nm²: first SiH₃(NiPr₂) binds at N–H and loses NiPr₂ as HNiPr₂; and in this step the radical N takes a hydrogen from the grafted group's central atom", "sort": "hydrogen abstraction by a radical", "process": "Steps of this sort occur in a plasma's half-cycle of atomic layer deposition. These molecules and this surface are one of many combinations that were calculated for comparison, and need not be a working process.", "equation": "N–SiH₃* + N → N–SiH₂* + NH", "notation": "A star marks what is bound to the surface. The atoms before a grafted atom count the surface's hydrogens that its ligands have taken, and it may be bonded to more. NiPr₂ is diisopropylamido.", "surface": "β-Si₃N₄(0001) with 6.0 NH₂ and 6.0 NH per nm², carrying the product of N–H* + SiH₃(NiPr₂) → N–SiH₃* + HNiPr₂. Its Si atom is bonded to one NH of the face's own", "molecules": ["SiH₃(NiPr₂), (diisopropylamino)silane (DIPAS)", "N, nitrogen atom"], "series": [{"series": "on β-Si₃N₄(0001) with 6.0 NH₂ and 6.0 NH per nm²: first SiH₃(NiPr₂) binds at N–H and loses NiPr₂ as HNiPr₂; and in this step the radical R takes a hydrogen from the grafted group's central atom", "what_changes": "the radical R", "here": "N"}], "method": {"slab": "The slab was cut from the bulk crystal, with five atomic planes. Its lowest layers are held at the bulk's places, and their cut bonds are capped with H. Its top was annealed with the learned potential PET-MAD-S 1.6, and r²SCAN+rVV10 then chose among several forms. The cell has r²SCAN+rVV10's own lattice constants. The crystal's own narrow channels run straight through the slab, to its held back. For this record DFT relaxed all but the 60 held atoms of the slab's 162 (Si₄₆N₆₉H₄₇), in a periodic cell of 13.16 by 13.16 Å at 120° (1.50 nm²) that is 25 Å high. Any DFT that went into making the slab beforehand, as for its lattice constants, was done in our DFT code, another plane-wave PAW code.", "dft": "Plane-wave PAW DFT in VASP 6.6.1, with a cutoff of 500 eV, the Γ point alone, Gaussian smearing of 0.01 eV and a dipole correction. Each gas is one molecule in a box, at the same cutoff. The PAW datasets are VASP's H_GW, N_GW_new and Si, whose projectors are applied in real space on slabs. Structures were converged on r²SCAN+rVV10's own forces, to 0.03 eV/Å unless a doubt says otherwise, by our optimiser, in which a learned potential only chooses the next point. Each energy is then a single point from a fresh start, with its total moment held at a whole number. Where a closed shell on a slab had orbitals that polarise easily, or a narrow gap, a start with opposed moments was tried too, and a triplet if that won, if the gap was narrow or, in r²SCAN+rVV10, if one atom had filled and empty levels close together. A molecule with a small gap was tried at other total moments. Other methods began from r²SCAN+rVV10's moments, and on a slab kept an open shell's total. The lowest state is given, and that search can miss a lower one. The values in HSE06-D3(BJ), rev-vdW-DF2 and RPBE are such single points on r²SCAN+rVV10's structures, and not those methods' own minima or saddles. RPBE has no dispersion term, so can put a state that dispersion binds, as it does a large adsorbed molecule, far too high. Short launches in RPBE start each run, seed its spins, and print the charges of r²SCAN+rVV10's orbitals, which they then hold still. Their energies and forces, of which VASP can warn, aren't used.", "search": "The radical was set down by rule at the 2 most open sites, and the path was sought in DFT from there, with no wider search. Each saddle has a negative curvature in DFT, and was followed down on both sides. Another path, or another reaction altogether, may exist.", "clusters": "A value “on a cluster” is the slab's in HSE06-D3(BJ), plus the named method's less HSE06-D3(BJ)'s on H5N2Si, which is cut from each structure around the reacting atoms, with H on its 1 cut bonds. A gas is its own cluster. Those runs are PySCF's, all-electron and scalar-relativistic (X2C), with density fitting and no counterpoise correction. The functionals are in x2c-TZVPPall with added diffuse functions, and the VV10 and rVV10 terms are evaluated on densities that were converged without them. CCSD(T) is on restricted Hartree–Fock orbitals in x2c-TZVPPall, with a frozen core, and without the empty natural orbitals that MP2 and HSE06 hardly fill. MP2 adds those orbitals and the step to x2c-QZVPPall with diffuse functions, without extrapolating. Whatever the cluster leaves out, such as most of a molecule's binding by dispersion, stays the hybrid's. In six other cases, ωB97M-V's values on a cluster lay a mean 0.07 eV (6%) from its values on the whole slab in our DFT code, mostly binding more, and 0.19 eV (25%) for one adsorption.", "zero_point_terms": "They are harmonic, from the vibrations of 7 atoms at and around the reacting bonds, with all the others held. Each is for r²SCAN+rVV10's own states, and needn't suit a method whose value is between others. DFT's are from central differences of 0.03 Å, which soften the turning of an X–H, so that a free H₂'s or HF's reads up to about 200i cm⁻¹. "}, "known_errors": ["This sort of step hasn't been checked against measurements. Where 17 of our saddles' energies from the gas were set against experiments, mostly for small molecules on silicon and metals, r²SCAN+rVV10 was off by 0.38 eV on average (70% of their mean size), and too low in 16. On the same structures the error was 0.30 eV (55%) in rev-vdW-DF2, 0.28 eV (51%) in RPBE. These checks, and any counts of repeated searches, are from calculations in our DFT code, another code. On our DFT code's structures for 81 cases, VASP's barriers and energies differed from that code's by a mean 0.016 eV in r²SCAN+rVV10 (1.4% of their mean size), by 0.009 eV or less in HSE06-D3(BJ) and RPBE (under 1%), and by 0.031 eV in rev-vdW-DF2 (3%). In the 38 quickest of 64 cases that were repeated whole, r²SCAN+rVV10's values differed by a median 0.013 eV (1%). But three of those searches ended with another path or site, and had values up to fourfold, or 1.5 eV, apart.", "In our DFT code, a finer k-mesh moved barriers and reaction energies by under 0.01 eV on average (under 1%), and by 0.17 eV at most.", "Energies are electronic ones, extrapolated to no smearing, with no zero-point, thermal or entropy terms and no spin–orbit coupling. They hold for this slab and coverage, and the slab's size wasn't varied for this case."], "reacting_bonds": {"site_and_mechanism": "from a SiH₃ bonded to one N", "bonds_to_form": ["N163–H162"], "bonds_to_break": ["Si159–H162"]}, "outcome": "One saddle was found on the path.", "values": [{"quantity": "barrier", "definition": "The energy of the saddle less that of the path's start.", "eV": {"r²SCAN+rVV10": 0.37, "CCSD(T) on a cluster": null, "HSE06-D3(BJ)": 0.41, "rev-vdW-DF2": 0.24, "RPBE": 0.21, "ωB97M-V on a cluster": null}, "agreement": "The slab's 3 methods with dispersion span 0.17 eV, or 46% of r²SCAN+rVV10's value.", "zero_point_term_to_add_eV": {"r²SCAN+rVV10": -0.12}}, {"quantity": "saddle's energy from the gas", "definition": "The energy of the saddle less that of the reactants apart. It's negative where the saddle lies below the gas's level.", "eV": {"r²SCAN+rVV10": 0.25, "CCSD(T) on a cluster": null, "HSE06-D3(BJ)": 0.33, "rev-vdW-DF2": 0.09, "RPBE": 0.25, "ωB97M-V on a cluster": null}, "agreement": "The slab's 3 methods with dispersion agree on the sign, and span 0.24 eV, or 96% of r²SCAN+rVV10's value. RPBE, without dispersion, has the same sign as r²SCAN+rVV10.", "zero_point_term_to_add_eV": {"r²SCAN+rVV10": -0.11}}, {"quantity": "reverse barrier", "definition": "The energy of the saddle less that of the path's end.", "eV": {"r²SCAN+rVV10": 0.23, "CCSD(T) on a cluster": null, "HSE06-D3(BJ)": 0.34, "rev-vdW-DF2": 0.19, "RPBE": 0.27, "ωB97M-V on a cluster": null}, "agreement": "The slab's 3 methods with dispersion span 0.15 eV, or 65% of r²SCAN+rVV10's value.", "zero_point_term_to_add_eV": {"r²SCAN+rVV10": -0.1}}, {"quantity": "largest rise", "definition": "Each method's own largest rise from one state to a later one, between the reactants and the products, among the states that it calculated. In r²SCAN+rVV10 it's from the path's start to the products apart.", "eV": {"r²SCAN+rVV10": 0.39, "CCSD(T) on a cluster": null, "HSE06-D3(BJ)": 0.41, "rev-vdW-DF2": 0.29, "RPBE": 0.25, "ωB97M-V on a cluster": null}, "agreement": "The slab's 3 methods with dispersion span 0.12 eV, or 31% of r²SCAN+rVV10's value.", "zero_point_term_to_add_eV": {"r²SCAN+rVV10": -0.07}}, {"quantity": "adsorption energy", "definition": "The energy of the path's start less that of the reactants apart. It's negative where the gas binds, before it reacts. That state is only where the aimed path led, and no other place was searched.", "eV": {"r²SCAN+rVV10": -0.12, "CCSD(T) on a cluster": null, "HSE06-D3(BJ)": -0.09, "rev-vdW-DF2": -0.15, "RPBE": 0.04, "ωB97M-V on a cluster": null}, "agreement": "The slab's 3 methods with dispersion agree on the sign, and span 0.06 eV, or 50% of r²SCAN+rVV10's value. RPBE, without dispersion, has the opposite sign to r²SCAN+rVV10.", "zero_point_term_to_add_eV": {"r²SCAN+rVV10": 0.01}}, {"quantity": "reaction energy", "definition": "The energy of the products apart less that of the reactants apart. It's negative where the step releases energy. The surface after was relaxed from this path's end, and may not be in its lowest form.", "eV": {"r²SCAN+rVV10": 0.27, "CCSD(T) on a cluster": null, "HSE06-D3(BJ)": 0.19, "rev-vdW-DF2": 0.15, "RPBE": 0.0, "ωB97M-V on a cluster": null}, "agreement": "The slab's 3 methods with dispersion agree on the sign, and span 0.12 eV, or 44% of r²SCAN+rVV10's value.", "zero_point_term_to_add_eV": {"r²SCAN+rVV10": -0.06}}, {"quantity": "reaction energy before anything leaves", "definition": "The energy of the path's end less that of the reactants apart.", "eV": {"r²SCAN+rVV10": 0.02, "CCSD(T) on a cluster": null, "HSE06-D3(BJ)": -0.01, "rev-vdW-DF2": -0.1, "RPBE": -0.02, "ωB97M-V on a cluster": null}, "agreement": "The slab's 3 methods with dispersion lie on both sides of zero, and span 0.12 eV.", "zero_point_term_to_add_eV": {"r²SCAN+rVV10": -0.01}}, {"quantity": "desorption energy of what leaves", "definition": "The energy of the products apart less that of the path's end. It includes the surface's relaxation afterwards, and no barrier to it was searched for.", "eV": {"r²SCAN+rVV10": 0.25, "CCSD(T) on a cluster": null, "HSE06-D3(BJ)": 0.21, "rev-vdW-DF2": 0.25, "RPBE": 0.02, "ωB97M-V on a cluster": null}, "agreement": "The slab's 3 methods with dispersion agree on the sign, and span 0.04 eV, or 16% of r²SCAN+rVV10's value.", "zero_point_term_to_add_eV": {"r²SCAN+rVV10": -0.05}}], "rate_constants": {"about": "log₁₀ of rates in s⁻¹ over one saddle at one site, by harmonic transition-state theory. Each takes its method's energies, and r²SCAN+rVV10's quantum vibrations of the atoms that the zero-point terms cover, with those under 50 cm⁻¹ raised to that. The spread is that of the methods with dispersion. It isn't the whole error, since tunnelling, other paths, anharmonic motion and the other atoms' entropy are left out. None is given where a barrier is too low for the theory, or from a molecule that the method binds by under 3kT. They haven't been checked against measurements, and aren't rates of growth or etching.", "tables": [{"of": "From the gas over the saddle. It's for a free site and an ideal gas at 1 Torr, and holds while adsorbed molecules mostly desorb again. None is given where they would mostly fill the site.", "rates": [{"celsius": 100, "log10_per_second": {"r²SCAN+rVV10": 2.7, "HSE06-D3(BJ)": 1.7, "rev-vdW-DF2": 4.8, "RPBE": 2.7}, "spread_in_decades": 3.1}, {"celsius": 200, "log10_per_second": {"r²SCAN+rVV10": 3.2, "HSE06-D3(BJ)": 2.3, "rev-vdW-DF2": 4.8, "RPBE": 3.2}, "spread_in_decades": 2.5}, {"celsius": 300, "log10_per_second": {"r²SCAN+rVV10": 3.5, "HSE06-D3(BJ)": 2.8, "rev-vdW-DF2": 4.9, "RPBE": 3.5}, "spread_in_decades": 2.1}, {"celsius": 400, "log10_per_second": {"r²SCAN+rVV10": 3.7, "HSE06-D3(BJ)": 3.2, "rev-vdW-DF2": 4.9, "RPBE": 3.7}, "spread_in_decades": 1.7}]}, {"of": "From the path's start over the saddle. The molecule can desorb instead, so this doesn't rank gases by how readily they react.", "rates": [{"celsius": 100, "log10_per_second": {"r²SCAN+rVV10": 8.9, "HSE06-D3(BJ)": null, "rev-vdW-DF2": 10.7, "RPBE": null}}, {"celsius": 200, "log10_per_second": {"r²SCAN+rVV10": null, "HSE06-D3(BJ)": null, "rev-vdW-DF2": 11.0, "RPBE": null}}]}, {"of": "Backwards from the path's end over the saddle. The molecule can desorb instead, so this doesn't rank gases by how readily they react.", "rates": [{"celsius": 100, "log10_per_second": {"r²SCAN+rVV10": 10.2, "HSE06-D3(BJ)": 8.7, "rev-vdW-DF2": 10.7, "RPBE": null}, "spread_in_decades": 2.0}, {"celsius": 200, "log10_per_second": {"r²SCAN+rVV10": 10.6, "HSE06-D3(BJ)": 9.4, "rev-vdW-DF2": 11.0, "RPBE": null}, "spread_in_decades": 1.6}, {"celsius": 300, "log10_per_second": {"r²SCAN+rVV10": 10.8, "HSE06-D3(BJ)": 9.8, "rev-vdW-DF2": 11.1, "RPBE": null}, "spread_in_decades": 1.3}, {"celsius": 400, "log10_per_second": {"r²SCAN+rVV10": 11.0, "HSE06-D3(BJ)": null, "rev-vdW-DF2": 11.3, "RPBE": null}}]}]}, "notes": ["A separate search over sites and conformers found no product of this equation alone that lies more than 0.05 eV below this path's.", "CCSD(T) on a cluster gave no energy for the arriving gas, the path's start, the saddle, the path's end and the leaving gas. A closed shell or a doublet on the cluster can't stand for the slab's spin.", "ωB97M-V on a cluster gave no energy for the arriving gas, the path's start, the saddle, the path's end and the leaving gas. A closed shell or a doublet on the cluster can't stand for the slab's spin.", "HSE06-D3(BJ)'s exact exchange is on VASP's coarser grid (PRECFOCK = Fast). "], "states": {"about": "All of these are r²SCAN+rVV10's, unless a key names another method. An atom's number is its place in the cell, and a bonded neighbour is any atom within about 1.3 times the sum of the covalent radii, which at a saddle can be a mere contact. Energies count from the surface before the step, with any arriving gas far away. An imaginary wavenumber is from DFT's curvature along a direction that the optimiser's model gave, so its size is roughly a lower limit. Stiff vibrations are the harmonic ones above 1300 cm⁻¹, of the atoms around the reacting bonds alone. An atom's moment is that within its Voronoi cell. A slab's gap and edges are those of the whole thin slab at its k-points, surface states and underside included, so they aren't the material's own. Where a molecule has no bound empty level, its LUMO is a state of its box. The dipole is the whole cell's, and is positive where its positive end is on top. Bader's charges are from VASP's smooth valence density, in basins that critic2 found, and in tests lay up to 0.23 e from those of our DFT code (about 6% of Si's, and 10% of H's). ", "in_order": [{"state": "the surface before the step", "is": "a minimum", "lengths_Å": {"Si159–H162": 1.49}, "stiff_vibrations_per_cm": [2157, 2178, 2205, 3407], "bonded_neighbours_Å": {"Si159": "H160 1.49, H161 1.49, H162 1.49, N134 1.71", "H162": "Si159 1.49"}, "bader_charges_e": {"Si159": 2.75, "H162": -0.67}, "gap_eV": {"r²SCAN+rVV10": 3.89, "HSE06-D3(BJ)": 4.34}, "band_edges_from_the_vacuum_eV": {"r²SCAN+rVV10": {"highest_filled": -4.54, "lowest_empty": -0.65}, "HSE06-D3(BJ)": {"highest_filled": -5.14, "lowest_empty": -0.81}}, "dipole_e_Å": 0.51}, {"state": "the arriving gas", "is": "an atom of N", "bonded_neighbours_Å": {"N163": "none"}, "bader_charges_e": {"N163": 0.0}, "moments_muB": {"molecule": 3.0, "N163": 3.0}}, {"state": "the path's start", "is": "a minimum", "energy_eV": -0.12, "lengths_Å": {"N163–H162": 2.97, "Si159–H162": 1.49}, "stiff_vibrations_per_cm": [2150, 2177, 2205, 3406], "bonded_neighbours_Å": {"Si159": "H160 1.49, H161 1.49, H162 1.49, N134 1.71", "H162": "Si159 1.49", "N163": "none"}, "bader_charges_e": {"Si159": 2.75, "H162": -0.67, "N163": -0.04}, "moments_muB": {"cell": 3.0, "N163": 2.89}, "gap_eV": {"r²SCAN+rVV10": 1.44, "HSE06-D3(BJ)": 2.45}, "dipole_e_Å": 0.46}, {"state": "the saddle", "is": "a saddle", "energy_eV": 0.25, "lengths_Å": {"N163–H162": 1.32, "Si159–H162": 1.75}, "angles_deg": {"Si159–H162–N163": 173}, "imaginary_wavenumber_per_cm": 1278, "stiff_vibrations_per_cm": [2152, 2183, 3348], "bonded_neighbours_Å": {"Si159": "H160 1.49, H161 1.49, H162 1.75, N134 1.70", "H162": "N163 1.32, Si159 1.75", "N163": "H162 1.32"}, "bader_charges_e": {"Si159": 2.35, "H162": -0.09, "N163": -0.26}, "moments_muB": {"cell": 3.0, "N163": 2.29, "H162": 0.22, "Si159": 0.19}, "gap_eV": {"r²SCAN+rVV10": 1.67, "HSE06-D3(BJ)": 2.7}, "dipole_e_Å": 0.36}, {"state": "the path's end", "is": "a minimum", "energy_eV": 0.02, "lengths_Å": {"N163–H162": 1.05, "Si159–H162": 2.79}, "stiff_vibrations_per_cm": [2129, 2170, 3021, 3353], "bonded_neighbours_Å": {"Si159": "H160 1.49, H161 1.49, N134 1.70", "H162": "N163 1.05", "N163": "H162 1.05"}, "bader_charges_e": {"Si159": 2.04, "H162": 0.36, "N163": -0.43}, "moments_muB": {"cell": 3.0, "N163": 1.83, "Si159": 0.48, "H162": 0.25, "N134": 0.12}, "gap_eV": {"r²SCAN+rVV10": 1.3, "HSE06-D3(BJ)": 2.18}, "dipole_e_Å": 0.36}, {"state": "the surface after the step", "is": "a minimum", "stiff_vibrations_per_cm": [2121, 2161, 3372], "bonded_neighbours_Å": {"Si159": "H160 1.49, H161 1.50, N134 1.71"}, "bader_charges_e": {"Si159": 2.02}, "moments_muB": {"cell": 1.0, "Si159": 0.58, "N134": 0.12}, "gap_eV": {"r²SCAN+rVV10": 2.13, "HSE06-D3(BJ)": 2.68}, "band_edges_from_the_vacuum_eV": {"r²SCAN+rVV10": {"highest_filled": -4.3, "lowest_empty": -2.16}, "HSE06-D3(BJ)": {"highest_filled": -4.69, "lowest_empty": -2.01}}, "dipole_e_Å": 0.46}, {"state": "the leaving gas", "is": "a molecule of NH", "lengths_Å": {"N163–H162": 1.04}, "stiff_vibrations_per_cm": [3247], "bonded_neighbours_Å": {"H162": "N163 1.04", "N163": "H162 1.04"}, "bader_charges_e": {"H162": 0.37, "N163": -0.37}, "moments_muB": {"molecule": 2.0, "N163": 1.85, "H162": 0.15}, "homo_lumo_gap_eV": {"r²SCAN+rVV10": 5.1, "HSE06-D3(BJ)": 6.36}}]}, "structures": {"about": "Positions in Å of the reacting groups and the atoms that hold them, with the vacuum along +z. The slab is periodic in its plane, so two bonded atoms may be printed a cell apart. The minima and saddles are r²SCAN+rVV10's.", "the path's start": "N134 1.99 8.94 14.43; Si159 2.39 9.52 15.98; H160 2.25 8.42 16.97; H161 1.53 10.66 16.43; H162 3.79 10.03 16.08; N163 6.37 11.44 16.52", "the saddle": "N134 1.96 8.93 14.43; Si159 2.31 9.49 16.00; H160 2.08 8.40 16.98; H161 1.50 10.68 16.39; H162 3.95 10.02 16.29; N163 5.14 10.47 16.65", "the path's end": "N134 1.96 8.94 14.44; Si159 2.47 9.51 15.97; H160 2.18 8.48 17.00; H161 1.81 10.80 16.34; H162 5.03 10.50 16.47; N163 5.92 11.04 16.60"}, "run_times": ["search for the lowest product with the learned potential PET-MAD and D3(BJ), 2 runs (163 to 184 atoms): 224 to 1,353 s each on 16 vCPUs (AMD EPYC, Intel Xeon).", "first guesses at the step's saddles with the learned potential PET-MAD and D3(BJ) (184 atoms): 574 s on 16 vCPUs (Intel Xeon).", "relaxations with a learned potential, and not DFT (162 atoms): 45 s on one shared H100.", "checks of the proposed structures with the learned potential PET-MAD and D3(BJ) (184 atoms): 131 s on 8 vCPUs (AMD EPYC).", "single points of a molecule or a capped cluster in HSE06-D3(BJ), ωB97M-V, r²SCAN+rVV10, in a triple-zeta basis, in PySCF, 2 runs (6 to 7 atoms): 22 to 45 s each on 8 vCPUs (AMD EPYC, Intel Xeon).", "CCSD(T) of a molecule or a capped cluster in a triple-zeta basis, with MP2 in a quadruple-zeta one, in PySCF, 2 runs (6 to 7 atoms): 16 to 33 s each on 8 vCPUs (AMD EPYC)."]}